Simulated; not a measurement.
{"material": "V₂AlC on O-terminated diamond(111)", "family": "contacts to diamond", "design": {"semiconductor": "diamond", "face": "(111)", "contact": "V2AlC", "termination": "O"}, "name": "V₂AlC on O-terminated diamond(111)", "semiconductor": "diamond", "semiconductor_face": "(111)", "contact": "V2AlC", "contact_structure": "MAX phase", "contact_space_group": "P6_3/mmc", "spin": "none, so any magnetic order is left out", "terminating_element": "O", "segregated_element": null, "method": "Periodic cells of alternating semiconductor and contact, each with two interfaces and its own orientation of the contact, which takes the strain. The learned potential PET-MAD chose each cell's endings and arrangement. Our DFT code then relaxed all but the semiconductor's middle in r²SCAN (PAW, 480 eV). A barrier joins r²SCAN's Fermi level to the bulk's HSE06 band edges through the electrostatic potential in that middle, with spin–orbit coupling in the valence edge. It and the interface energy are means of the cell's two interfaces. The interface energy is against the bulk semiconductor and the strained contact, whose strain energy is the learned potential's, at the chemical potentials given, which are in the middle of any range that is left free, and against the pure element for any added atoms. That with no reservoir has each cell at the potentials that favour it least, of those that the two crystals allow. A relaxation has settled once its forces are under 0.12 eV/Å and the next step promises under 0.03 eV, or once they are under 0.35 eV/Å and two steps have gained under 0.03 eV.", "check_against_measurements": {"summary": "This method failed its comparison with measurements on such contacts. Against published hole barriers of 38 contacts on bare or terminated diamond, it was 0.62 eV off (root mean square), and 0.31 eV too high on average. The difference between two contacts or terminations was 0.66 eV off, which ties with the 0.67 eV of predicting none. Compounds and interface energies are unchecked. That comparison came before terminated faces were made to keep their order, and a rerun of most of those cases was no better. The calculated gap is 5.30 eV, against a measured 5.47 (as quoted by Baumann and Nemanich, Journal of Applied Physics 83, 2072, 1998). So these values are this method's, and aren't known to be a real contact's.", "properties": {}}, "notes": ["with one cell, the barrier is that of the arrangement found, and another search could give a different one", "the interface energy includes the added atoms' binding, against their own gas or crystal, so it can be negative", "every interface is clean and at 0 K; the search lets the outer 3 to 4 Å of each crystal mix, which for a reactive metal can take up most or all of the contact, as that may be only 11 Å thick", "the search is short and can miss the lowest arrangement, and the barriers have no image lowering or band bending", "the k-mesh is shifted to leave out the zone's centre, so states at a band's very edge aren't sampled; a negative barrier means that the Fermi level lies in the band, and its size is rough", "VASP supplied the band edges' small steps from the k-mesh to the true extrema, and the spin–orbit shift", "each face has one terminating atom for each of its outer atoms, and the search favoured arrangements that keep that layer on it under the contact"], "electron_barrier_eV": 3.13, "hole_barrier_eV": 2.17, "hse06_band_gap_eV": 5.3, "interface_energy_J_per_m2": -5.78, "interface_energy_with_no_reservoir_J_per_m2": -4.37, "values_are": "means over the cells", "cells_without_a_result": 0, "barrier_standard_error_eV": 0.52, "barrier_standard_error_is": "from the 0.52 eV by which such a contact's cells usually scatter", "chemical_potentials_against_the_elements_eV": {"C": 0.0, "V": -0.62, "Al": -1.24}, "cells": [{"contact_face": "(0001)", "contact_strains_percent": [-1.0, -1.0], "area_angstrom2": 49.4, "formula": "C190Al21O18V56", "electron_barrier_eV": 3.13, "hole_barrier_eV": 2.17, "interface_energy_J_per_m2": -5.78, "k_mesh": [4, 4, 1], "largest_force_eV_per_angstrom": 0.309, "relaxation_settled": true, "thickest_mixed_layer_angstrom": 0.0, "contact_atoms": 105, "contact_atoms_over_3.6_angstrom_from_the_semiconductors": 91, "structure_from_the_learned_potential": {"lattice_angstrom": [[7.553, 0.0, 0.0], [-3.777, 6.541, 0.0], [-1.095, 3.113, 44.782]], "species": ["V", "V", "V", "V", "V", "V", "V", "C", "C", "C", "C", "C", "C", "C", "V", "V", "V", "V", "V", "V", "V", "O", "O", "O", "O", "O", "O", "O", "O", "O", "C", "C", "C", "C", "C", "C", "C", "C", "C", "C", "C", "C", "C", "C", "C", "C", "C", "C", "C", "C", "C", "C", "C", "C", "C", "C", "C", "C", "C", "C", "C", "C", "C", "C", "C", "C", "C", "C", "C", "C", "C", "C", "C", "C", "C", "C", "C", "C", "C", "C", "C", "C", "C", "C", "C", "C", "C", "C", "C", "C", "C", "C", "C", "C", "C", "C", "C", "C", "C", "C", "C", "C", "C", "C", "C", "C", "C", "C", "C", "C", "C", "C", "C", "C", "C", "C", "C", "C", "C", "C", "C", "C", "C", "C", "C", "C", "C", "C", "C", "C", "C", "C", "C", "C", "C", "C", "C", "C", "C", "C", "C", "C", "C", "C", "C", "C", "C", "C", "C", "C", "C", "C", "C", "C", "C", "C", "C", "C", "C", "C", "C", "C", "C", "C", "C", "C", "C", "C", "C", "C", "C", "C", "C", "C", "C", "C", "C", "C", "C", "C", "C", "C", "C", "C", "C", "C", "C", "C", "C", "C", "C", "C", "O", "O", "O", "O", "O", "O", "O", "O", "O", "V", "V", "V", "V", "V", "V", "V", "C", "C", "C", "C", "C", "C", "C", "V", "V", "V", "V", "V", "V", "V", "Al", "Al", "Al", "Al", "Al", "Al", "Al", "V", "V", "V", "V", "V", "V", "V", "C", "C", "C", "C", "C", "C", "C", "V", "V", "V", "V", "V", "V", "V", "Al", "Al", "Al", "Al", "Al", "Al", "Al", "V", "V", "V", "V", "V", "V", "V", "C", "C", "C", "C", "C", "C", "C", "V", "V", "V", "V", "V", "V", "V", "Al", "Al", "Al", "Al", "Al", "Al", "Al"], "cartesian_positions_angstrom": [[2.122, 1.03, -13.591], [4.884, 2.008, -13.59], [2.684, 3.829, -13.591], [7.025, 0.123, -13.59], [-2.131, 4.758, -13.59], [0.573, 5.671, -13.59], [0.009, 2.902, -13.568], [3.784, 5.083, -12.501], [3.189, 2.282, -12.464], [-1.045, 5.968, -12.462], [5.433, 0.456, -12.461], [0.496, 1.266, -12.41], [1.182, 4.142, -12.41], [-1.652, 3.299, -12.411], [3.785, 0.722, -11.532], [-2.592, 6.087, -11.223], [2.331, 5.598, -11.221], [4.069, 3.56, -11.223], [-0.308, 4.401, -11.226], [6.418, 1.874, -11.225], [1.466, 2.426, -11.224], [0.011, 2.9, -9.933], [3.788, 5.08, -9.921], [1.174, 5.025, -9.862], [1.269, 0.832, -9.865], [-1.354, 5.135, -9.859], [5.134, 2.834, -9.861], [2.624, 2.971, -9.857], [6.303, 0.605, -9.857], [3.798, 0.72, -9.795], [3.775, 5.08, -8.476], [0.003, 2.908, -8.469], [1.234, 5.069, -8.468], [-1.281, 5.099, -8.47], [1.261, 0.752, -8.472], [6.29, 0.692, -8.467], [2.543, 2.92, -8.466], [5.059, 2.88, -8.468], [3.776, 0.723, -8.449], [-0.007, 1.451, -7.96], [2.509, 5.796, -7.965], [-1.258, 3.633, -7.958], [1.261, 3.629, -7.957], [-2.524, 5.823, -7.958], [3.797, 3.629, -7.958], [-0.014, 5.808, -7.94], [5.042, 1.437, -7.938], [2.52, 1.456, -7.937], [2.514, 5.8, -6.42], [-0.002, 1.451, -6.413], [1.257, 3.628, -6.415], [-2.519, 5.822, -6.413], [-1.261, 3.641, -6.411], [-0.004, 5.805, -6.407], [2.518, 1.458, -6.405], [3.788, 3.627, -6.413], [5.04, 1.449, -6.407], [-3.78, 6.535, -5.902], [2.522, 4.353, -5.906], [5.036, -0.006, -5.897], [3.782, 2.174, -5.902], [0.003, 4.355, -5.897], [-1.256, 2.179, -5.897], [1.259, 2.18, -5.903], [2.519, 0.005, -5.9], [5.031, 4.368, -5.9], [0.002, 4.357, -4.361], [7.542, 0.002, -4.366], [1.258, 6.534, -4.36], [2.517, 4.353, -4.364], [1.257, 2.181, -4.365], [6.293, 2.178, -4.355], [2.51, -0.004, -4.361], [3.785, 2.178, -4.364], [-2.514, 4.364, -4.361], [5.038, 2.912, -3.855], [3.778, 5.088, -3.855], [6.29, 0.724, -3.848], [-0.002, 2.904, -3.848], [-1.254, 5.084, -3.85], [1.251, 0.725, -3.85], [2.525, 2.898, -3.847], [1.259, 5.082, -3.848], [3.775, 0.722, -3.854], [5.036, 2.907, -2.313], [3.777, 5.088, -2.313], [6.294, 0.727, -2.313], [0.0, 2.907, -2.313], [-1.259, 5.088, -2.313], [1.259, 0.727, -2.313], [2.518, 2.907, -2.313], [1.259, 5.088, -2.313], [3.777, 0.727, -2.313], [-1.259, 3.634, -1.799], [-2.518, 5.814, -1.799], [0.0, 1.454, -1.799], [1.259, 3.634, -1.799], [0.0, 5.814, -1.799], [2.518, 1.454, -1.799], [3.777, 3.634, -1.799], [2.518, 5.814, -1.799], [5.036, 1.454, -1.799], [-1.259, 3.634, -0.257], [-2.518, 5.814, -0.257], [0.0, 1.454, -0.257], [1.259, 3.634, -0.257], [0.0, 5.814, -0.257], [2.518, 1.454, -0.257], [3.777, 3.634, -0.257], [2.518, 5.814, -0.257], [5.036, 1.454, -0.257], [0.0, 4.361, 0.257], [-1.259, 6.541, 0.257], [1.259, 2.18, 0.257], [2.518, 4.361, 0.257], [1.259, 6.541, 0.257], [3.777, 2.18, 0.257], [5.036, 4.361, 0.257], [0.0, 0.0, 0.257], [-1.259, 2.18, 0.257], [0.0, 4.361, 1.799], [-1.259, 6.541, 1.799], [1.259, 2.18, 1.799], [2.518, 4.361, 1.799], [1.259, 6.541, 1.799], [3.777, 2.18, 1.799], [5.036, 4.361, 1.799], [0.0, 0.0, 1.799], [-1.259, 2.18, 1.799], [1.259, 5.088, 2.313], [3.777, 0.727, 2.313], [2.518, 2.907, 2.313], [3.777, 5.088, 2.313], [6.294, 0.727, 2.313], [5.036, 2.907, 2.313], [-1.259, 5.088, 2.313], [1.259, 0.727, 2.313], [0.0, 2.907, 2.313], [1.258, 5.082, 3.853], [3.779, 0.726, 3.847], [2.52, 2.903, 3.854], [3.778, 5.087, 3.854], [6.289, 0.726, 3.851], [5.036, 2.907, 3.851], [-1.258, 5.084, 3.848], [1.26, 0.726, 3.849], [0.004, 2.906, 3.852], [5.031, 1.455, 4.362], [-0.002, 5.818, 4.365], [-1.26, 3.632, 4.366], [1.267, 3.63, 4.37], [-2.515, 5.815, 4.372], [2.522, 1.449, 4.363], [3.779, 3.634, 4.368], [-0.0, 1.447, 4.366], [2.516, 5.812, 4.371], [5.039, 1.448, 5.897], [0.005, 5.806, 5.906], [-1.252, 3.633, 5.905], [1.269, 3.626, 5.904], [-0.001, 1.442, 5.904], [2.525, 1.445, 5.902], [3.785, 3.629, 5.909], [-2.516, 5.815, 5.912], [2.519, 5.804, 5.912], [-1.26, 2.179, 6.413], [0.012, 4.355, 6.415], [1.261, 2.17, 6.411], [3.788, 2.171, 6.427], [1.256, 6.536, 6.42], [2.526, -0.005, 6.424], [2.528, 4.349, 6.429], [3.771, 6.53, 6.427], [-2.508, 4.365, 6.425], [6.291, 2.184, 7.948], [0.016, 4.356, 7.945], [1.26, 2.162, 7.944], [2.521, -0.002, 7.968], [1.258, 6.528, 7.966], [3.786, 2.173, 7.97], [3.763, 6.537, 7.976], [-2.502, 4.367, 7.975], [2.528, 4.337, 7.977], [0.008, 2.901, 8.456], [-1.222, 5.096, 8.476], [3.781, 0.72, 8.477], [6.271, 0.737, 8.482], [2.52, 2.868, 8.479], [1.24, 0.71, 8.481], [1.284, 5.063, 8.482], [5.042, 2.928, 8.484], [3.782, 5.079, 8.491], [0.002, 2.903, 9.804], [2.506, 2.788, 9.87], [6.193, 0.791, 9.872], [-1.158, 5.14, 9.869], [1.17, 0.651, 9.875], [5.036, 3.013, 9.877], [1.36, 5.036, 9.876], [3.781, 0.725, 9.923], [3.776, 5.088, 9.957], [2.323, 1.259, 11.222], [0.263, 5.74, 11.223], [4.965, 1.717, 11.226], [-2.315, 4.607, 11.245], [2.633, 4.054, 11.245], [7.23, 0.05, 11.246], [-0.005, 2.903, 11.54], [-2.603, 6.325, 12.418], [2.11, 5.482, 12.418], [4.261, 3.447, 12.42], [1.643, 2.643, 12.475], [-0.598, 4.461, 12.478], [6.5, 1.609, 12.481], [3.773, 0.724, 12.5], [3.775, 5.085, 13.578], [1.096, 4.194, 13.6], [0.567, 1.31, 13.6], [-1.1, 6.011, 13.6], [3.236, 2.302, 13.6], [-1.667, 3.21, 13.602], [5.408, 0.401, 13.6], [0.535, 5.709, 15.766], [7.015, 0.091, 15.754], [4.851, 1.967, 15.766], [2.7, 3.848, 15.755], [2.156, 1.035, 15.766], [-0.004, 2.903, 15.749], [-2.173, 4.773, 15.756], [1.074, 4.149, 17.941], [3.772, 5.084, 17.944], [5.392, 0.411, 17.943], [3.232, 2.282, 17.944], [-1.085, 6.018, 17.944], [0.535, 1.347, 17.941], [-1.622, 3.214, 17.941], [2.154, 5.396, 19.079], [-2.702, 6.331, 19.079], [6.47, 1.658, 19.078], [4.313, 3.527, 19.079], [3.773, 0.724, 19.078], [1.614, 2.593, 19.078], [-0.544, 4.461, 19.078], [0.537, 5.708, 20.219], [7.011, 0.101, 20.219], [4.853, 1.97, 20.219], [2.694, 3.839, 20.219], [2.155, 1.036, 20.219], [-0.003, 2.904, 20.219], [-2.161, 4.773, 20.219], [1.074, 4.151, 22.396], [3.772, 5.085, 22.396], [5.39, 0.413, 22.396], [3.232, 2.282, 22.396], [-1.084, 6.02, 22.396], [0.535, 1.348, 22.396], [-1.623, 3.216, 22.396], [0.534, 5.703, 24.577], [7.008, 0.096, 24.577], [4.85, 1.965, 24.577], [2.692, 3.834, 24.578], [2.152, 1.031, 24.577], [-0.006, 2.9, 24.577], [-2.164, 4.769, 24.577], [2.151, 5.393, 25.716], [-2.705, 6.327, 25.715], [6.467, 1.656, 25.716], [4.309, 3.524, 25.715], [3.77, 0.722, 25.715], [1.612, 2.59, 25.716], [-0.546, 4.459, 25.715], [1.074, 4.146, 26.855], [3.77, 5.081, 26.855], [5.388, 0.408, 26.853], [3.231, 2.279, 26.855], [-1.085, 6.016, 26.852], [0.536, 1.343, 26.853], [-1.624, 3.214, 26.853], [0.52, 5.703, 29.036], [7.005, 0.097, 29.026], [4.849, 1.967, 29.026], [2.69, 3.834, 29.043], [2.158, 1.022, 29.036], [-0.007, 2.899, 29.026], [-2.16, 4.78, 29.036]]}, "structure_relaxed_in_r2scan": {"lattice_angstrom": [[7.553, 0.0, 0.0], [-3.777, 6.541, 0.0], [-1.082, 3.114, 44.766]], "species": ["V", "V", "V", "V", "V", "V", "V", "C", "C", "C", "C", "C", "C", "C", "V", "V", "V", "V", "V", "V", "V", "O", "O", "O", "O", "O", "O", "O", "O", "O", "C", "C", "C", "C", "C", "C", "C", "C", "C", "C", "C", "C", "C", "C", "C", "C", "C", "C", "C", "C", "C", "C", "C", "C", "C", "C", "C", "C", "C", "C", "C", "C", "C", "C", "C", "C", "C", "C", "C", "C", "C", "C", "C", "C", "C", "C", "C", "C", "C", "C", "C", "C", "C", "C", "C", "C", "C", "C", "C", "C", "C", "C", "C", "C", "C", "C", "C", "C", "C", "C", "C", "C", "C", "C", "C", "C", "C", "C", "C", "C", "C", "C", "C", "C", "C", "C", "C", "C", "C", "C", "C", "C", "C", "C", "C", "C", "C", "C", "C", "C", "C", "C", "C", "C", "C", "C", "C", "C", "C", "C", "C", "C", "C", "C", "C", "C", "C", "C", "C", "C", "C", "C", "C", "C", "C", "C", "C", "C", "C", "C", "C", "C", "C", "C", "C", "C", "C", "C", "C", "C", "C", "C", "C", "C", "C", "C", "C", "C", "C", "C", "C", "C", "C", "C", "C", "C", "C", "C", "C", "C", "C", "C", "O", "O", "O", "O", "O", "O", "O", "O", "O", "V", "V", "V", "V", "V", "V", "V", "C", "C", "C", "C", "C", "C", "C", "V", "V", "V", "V", "V", "V", "V", "Al", "Al", "Al", "Al", "Al", "Al", "Al", "V", "V", "V", "V", "V", "V", "V", "C", "C", "C", "C", "C", "C", "C", "V", "V", "V", "V", "V", "V", "V", "Al", "Al", "Al", "Al", "Al", "Al", "Al", "V", "V", "V", "V", "V", "V", "V", "C", "C", "C", "C", "C", "C", "C", "V", "V", "V", "V", "V", "V", "V", "Al", "Al", "Al", "Al", "Al", "Al", "Al"], "cartesian_positions_angstrom": [[2.114, 1.04, -13.594], [4.863, 2.019, -13.594], [2.69, 3.82, -13.599], [7.005, 0.13, -13.605], [-2.132, 4.772, -13.608], [0.57, 5.681, -13.597], [-0.003, 2.916, -13.62], [3.779, 5.093, -12.556], [3.196, 2.272, -12.479], [-1.048, 5.992, -12.486], [5.412, 0.457, -12.484], [0.525, 1.287, -12.444], [1.152, 4.18, -12.457], [-1.672, 3.267, -12.451], [3.78, 0.723, -11.511], [-2.623, 6.085, -11.224], [2.336, 5.576, -11.227], [4.062, 3.604, -11.217], [-0.403, 4.348, -11.271], [6.509, 1.833, -11.282], [1.464, 2.558, -11.279], [0.002, 2.899, -9.924], [3.778, 5.091, -9.914], [1.144, 5.021, -9.878], [1.265, 0.856, -9.88], [-1.359, 5.174, -9.868], [5.143, 2.838, -9.882], [2.649, 2.953, -9.864], [6.264, 0.592, -9.872], [3.782, 0.726, -9.784], [3.775, 5.09, -8.484], [-0.001, 2.905, -8.495], [1.233, 5.078, -8.495], [-1.276, 5.105, -8.488], [1.266, 0.756, -8.495], [6.288, 0.701, -8.493], [2.543, 2.917, -8.486], [5.056, 2.888, -8.497], [3.776, 0.728, -8.444], [-0.005, 1.453, -7.98], [2.508, 5.805, -7.973], [-1.257, 3.636, -7.982], [1.258, 3.63, -7.979], [-2.523, 5.827, -7.978], [3.792, 3.634, -7.976], [-0.008, 5.814, -7.95], [5.043, 1.446, -7.954], [2.521, 1.464, -7.946], [2.516, 5.808, -6.426], [-0.006, 1.453, -6.429], [1.257, 3.63, -6.429], [-2.522, 5.821, -6.432], [-1.254, 3.636, -6.432], [-0.002, 5.809, -6.418], [2.518, 1.459, -6.414], [3.788, 3.632, -6.43], [5.041, 1.452, -6.421], [-3.778, 6.54, -5.91], [2.52, 4.356, -5.916], [5.035, -0.002, -5.906], [3.782, 2.18, -5.906], [-0.0, 4.359, -5.906], [-1.259, 2.182, -5.909], [1.256, 2.18, -5.912], [2.516, 0.001, -5.91], [5.039, 4.363, -5.917], [-0.0, 4.361, -4.366], [7.554, 0.002, -4.367], [1.257, 6.54, -4.366], [2.52, 4.356, -4.371], [1.257, 2.18, -4.371], [6.297, 2.181, -4.367], [2.516, -0.002, -4.371], [3.78, 2.183, -4.367], [-2.515, 4.362, -4.374], [5.038, 2.91, -3.854], [3.778, 5.087, -3.857], [6.294, 0.725, -3.854], [0.001, 2.908, -3.852], [-1.261, 5.087, -3.853], [1.261, 0.727, -3.853], [2.517, 2.904, -3.854], [1.261, 5.086, -3.855], [3.774, 0.728, -3.854], [5.036, 2.907, -2.313], [3.777, 5.088, -2.313], [6.294, 0.727, -2.313], [0.0, 2.907, -2.313], [-1.259, 5.088, -2.313], [1.259, 0.727, -2.313], [2.518, 2.907, -2.313], [1.259, 5.088, -2.313], [3.777, 0.727, -2.313], [-1.259, 3.634, -1.799], [-2.518, 5.814, -1.799], [0.0, 1.454, -1.799], [1.259, 3.634, -1.799], [0.0, 5.814, -1.799], [2.518, 1.454, -1.799], [3.777, 3.634, -1.799], [2.518, 5.814, -1.799], [5.036, 1.454, -1.799], [-1.259, 3.634, -0.257], [-2.518, 5.814, -0.257], [0.0, 1.454, -0.257], [1.259, 3.634, -0.257], [0.0, 5.814, -0.257], [2.518, 1.454, -0.257], [3.777, 3.634, -0.257], [2.518, 5.814, -0.257], [5.036, 1.454, -0.257], [0.0, 4.361, 0.257], [-1.259, 6.541, 0.257], [1.259, 2.18, 0.257], [2.518, 4.361, 0.257], [1.259, 6.541, 0.257], [3.777, 2.18, 0.257], [5.036, 4.361, 0.257], [0.0, 0.0, 0.257], [-1.259, 2.18, 0.257], [0.0, 4.361, 1.799], [-1.259, 6.541, 1.799], [1.259, 2.18, 1.799], [2.518, 4.361, 1.799], [1.259, 6.541, 1.799], [3.777, 2.18, 1.799], [5.036, 4.361, 1.799], [0.0, 0.0, 1.799], [-1.259, 2.18, 1.799], [1.259, 5.088, 2.313], [3.777, 0.727, 2.313], [2.518, 2.907, 2.313], [3.777, 5.088, 2.313], [6.294, 0.727, 2.313], [5.036, 2.907, 2.313], [-1.259, 5.088, 2.313], [1.259, 0.727, 2.313], [0.0, 2.907, 2.313], [1.258, 5.083, 3.855], [3.777, 0.728, 3.851], [2.521, 2.906, 3.856], [3.781, 5.091, 3.857], [6.297, 0.728, 3.855], [5.038, 2.907, 3.854], [-1.258, 5.088, 3.854], [1.258, 0.722, 3.854], [0.001, 2.907, 3.853], [5.036, 1.452, 4.366], [0.001, 5.817, 4.367], [-1.257, 3.635, 4.366], [1.261, 3.628, 4.369], [-2.514, 5.814, 4.375], [2.517, 1.451, 4.367], [3.781, 3.636, 4.368], [0.003, 1.454, 4.368], [2.516, 5.813, 4.367], [5.034, 1.456, 5.906], [-0.003, 5.816, 5.907], [-1.255, 3.637, 5.906], [1.26, 3.633, 5.907], [-0.005, 1.456, 5.907], [2.521, 1.453, 5.907], [3.778, 3.635, 5.914], [-2.522, 5.825, 5.918], [2.516, 5.81, 5.914], [-1.266, 2.184, 6.418], [0.006, 4.367, 6.419], [1.261, 2.174, 6.41], [3.78, 2.18, 6.429], [1.254, 6.541, 6.42], [2.518, 0.006, 6.43], [2.519, 4.353, 6.433], [3.764, 6.545, 6.432], [-2.513, 4.371, 6.421], [6.285, 2.193, 7.95], [0.01, 4.367, 7.949], [1.252, 2.172, 7.942], [2.516, 0.009, 7.977], [1.252, 6.54, 7.969], [3.779, 2.181, 7.976], [3.762, 6.546, 7.981], [-2.512, 4.376, 7.971], [2.521, 4.35, 7.983], [-0.001, 2.91, 8.441], [-1.233, 5.1, 8.48], [3.777, 0.73, 8.484], [6.267, 0.748, 8.482], [2.508, 2.878, 8.486], [1.233, 0.723, 8.492], [1.276, 5.076, 8.494], [5.036, 2.938, 8.493], [3.775, 5.089, 8.492], [-0.002, 2.911, 9.782], [2.481, 2.778, 9.869], [6.198, 0.819, 9.865], [-1.131, 5.132, 9.861], [1.147, 0.651, 9.873], [5.032, 3.04, 9.875], [1.372, 5.029, 9.877], [3.776, 0.732, 9.909], [3.776, 5.082, 9.925], [2.335, 1.222, 11.222], [0.276, 5.784, 11.212], [4.931, 1.724, 11.222], [-2.315, 4.731, 11.271], [2.725, 4.019, 11.277], [7.157, -0.01, 11.264], [0.0, 2.902, 11.51], [-2.622, 6.362, 12.454], [2.101, 5.452, 12.448], [4.299, 3.464, 12.44], [1.632, 2.639, 12.483], [-0.582, 4.452, 12.477], [6.503, 1.632, 12.485], [3.777, 0.733, 12.551], [3.773, 5.097, 13.612], [1.084, 4.202, 13.591], [0.569, 1.319, 13.596], [-1.09, 6.003, 13.597], [3.228, 2.311, 13.603], [-1.666, 3.221, 13.593], [5.418, 0.411, 13.606], [0.542, 5.718, 15.783], [7.024, 0.105, 15.781], [4.852, 1.977, 15.781], [2.693, 3.851, 15.778], [2.164, 1.036, 15.78], [0.0, 2.911, 15.772], [-2.158, 4.773, 15.78], [1.072, 4.16, 17.945], [3.771, 5.094, 17.946], [5.391, 0.422, 17.945], [3.23, 2.292, 17.943], [-1.084, 6.027, 17.945], [0.536, 1.356, 17.946], [-1.625, 3.224, 17.947], [2.161, 5.4, 19.081], [-2.695, 6.334, 19.08], [6.477, 1.663, 19.081], [4.318, 3.532, 19.082], [3.779, 0.729, 19.079], [1.62, 2.598, 19.081], [-0.538, 4.465, 19.082], [0.549, 5.706, 20.216], [7.024, 0.1, 20.216], [4.865, 1.968, 20.217], [2.707, 3.837, 20.217], [2.169, 1.034, 20.217], [0.01, 2.903, 20.219], [-2.148, 4.772, 20.218], [1.077, 4.154, 22.382], [3.775, 5.088, 22.382], [5.394, 0.415, 22.382], [3.236, 2.284, 22.382], [-1.08, 6.023, 22.382], [0.538, 1.35, 22.382], [-1.621, 3.219, 22.382], [0.549, 5.706, 24.546], [7.023, 0.099, 24.548], [4.866, 1.968, 24.547], [2.707, 3.837, 24.545], [2.168, 1.034, 24.548], [0.009, 2.902, 24.547], [-2.149, 4.771, 24.547], [2.159, 5.399, 25.682], [-2.695, 6.334, 25.684], [6.476, 1.663, 25.685], [4.318, 3.532, 25.683], [3.778, 0.727, 25.684], [1.621, 2.596, 25.683], [-0.538, 4.465, 25.682], [1.072, 4.158, 26.817], [3.769, 5.093, 26.818], [5.39, 0.419, 26.819], [3.232, 2.29, 26.817], [-1.085, 6.027, 26.819], [0.535, 1.355, 26.819], [-1.626, 3.225, 26.82], [0.54, 5.706, 28.984], [7.015, 0.11, 28.981], [4.861, 1.968, 28.983], [2.697, 3.844, 28.991], [2.167, 1.04, 28.983], [-0.005, 2.91, 28.983], [-2.164, 4.784, 28.985]]}}], "notes_on_the_results": {"notes": ["the search could add or remove atoms at the chemical potentials given, as if from a reservoir, and the interface energy includes what that gained; had the two crystals been their only source, with pure elements left over, the same cells would give −4.37 J/m², or less if those elements reacted in turn"]}, "run_times": ["structure search with the learned potential PET-MAD, 2 runs (121 to 285 atoms): 862 to 2,583 s each on 16 vCPUs (AMD EPYC).", "r²SCAN relaxation in our DFT code (285 atoms): 467 s on 16 vCPUs (Intel Xeon).", "r²SCAN single point in our DFT code (285 atoms): 4,651 s on 16 vCPUs (Intel Xeon)."]}